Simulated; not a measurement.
{"title": "SiHCl₃(g) → SiHCl₂* + Cl*, at the two atoms of one dimer (bare Ge and bare Ge) on otherwise H-covered Ge₀.₈₇₅Sn₀.₁₂₅(001)-2×1, strained to the lattice of Ge (−1.9%)", "sort": "dissociative adsorption", "process": "epitaxy on Ge₀.₈₇₅Sn₀.₁₂₅ from the vapour, or its doping, pretreatment or contamination", "equation": "SiHCl₃(g) → SiHCl₂* + Cl*", "surface": "H-covered Ge₀.₈₇₅Sn₀.₁₂₅(001)-2×1, strained to the lattice of Ge (−1.9%): rows of dimers, eight to a cell. Each dangling bond bears H, except at the reacting site. The site is the two atoms of one dimer (Ge and Ge), which are bare. What it costs to uncover a site isn't counted. In the equation, * marks a group on the surface.", "molecules": ["trichlorosilane"], "series": [{"series": "dissociative adsorption, as the crystal changes (reaction: SiHCl₃(g) → SiHCl₂* + Cl*; face: (001)-2×1; cover of the other sites: H; strain: that of growth on Ge; at the two atoms of one dimer (bare Ge and bare Ge))", "what_changes": "the crystal", "here": "Ge₀.₈₇₅Sn₀.₁₂₅"}, {"series": "dissociative adsorption, as the reaction changes (crystal: Ge₀.₈₇₅Sn₀.₁₂₅; face: (001)-2×1; cover of the other sites: H; strain: that of growth on Ge; at the two atoms of one dimer (bare Ge and bare Ge))", "what_changes": "the reaction", "here": "SiHCl₃(g) → SiHCl₂* + Cl*"}], "method": {"slab": "The slab has 7 atomic layers, and was built, before its strain, at the weighted mean of the r²SCAN+rVV10 lattice constants of Ge and Sn. Its atoms are in one fixed random arrangement, apart from the site's, and other arrangements would give other values. Its lowest two layers are held, as is the underside's ending of H. The top's reconstruction and cover were chosen, and weren't tested against others. For this record DFT relaxed all but the 64 held atoms of the slab's 158 (Sn₁₃Ge₉₉H₄₆), in a periodic cell of 16.00 by 16.00 Å at 90° (2.56 nm²) that is 27.5 Å high.", "dft": "Plane-wave PAW DFT in our DFT code, with a cutoff of 510 eV (around which the plane waves fade out), the single k-point (0.25, 0.25), Gaussian smearing of 0.02 eV and a dipole correction. Each gas is one molecule in a box, at the same cutoff. Structures were converged on r²SCAN+rVV10's own forces, to 0.03 eV/Å unless a doubt says otherwise, by our optimiser, in which a learned potential only chooses the next point. Each energy is then a single point with a search for lower electronic states, magnetic ones included. The values in HSE06-D3(BJ), rev-vdW-DF2 and RPBE are such single points on r²SCAN+rVV10's structures, and not those methods' own minima or saddles. RPBE has no dispersion term, so can put a state that dispersion binds, as it does a large adsorbed molecule, far too high.", "search": "Paths were searched with the potential PET-MAD (PET-MAD-S 1.6, learned from r²SCAN without spin), with D3(BJ) added. From 2 choices of reacting atoms it relaxed 112 poses with the bonds half made, tried to climb from 19 of them to saddles, and drove the bonds from 10 other starts, and found 10 paths, repeats included. 3 of the lowest paths were then tried in DFT. The record gives one that runs downhill from the gas if there is one, and otherwise the lowest, preferring those without side reactions. Each saddle has a negative curvature in DFT, and was followed down on both sides. A lower path, or another reaction altogether, may exist. Any barrier between the gas and the path's start wasn't searched for in DFT.", "zero_point_terms": "They are harmonic, from the vibrations of 11 atoms at and around the reacting bonds, with all the others held. Each is for r²SCAN+rVV10's own states, and needn't suit a method whose value is between others.", "warnings": "The optimiser's points go through the program's interface for dynamics, which can warn of a trajectory's energy whenever the search jumps to an unrelated structure. A real change of electronic state at a given structure shows against its single point, and is then listed as a doubt."}, "known_errors": ["This sort of step missed our check against measurements. Against 3 measured activation energies of hydrides' and HCl's sticking on Si(001) and Ge(001), with zero-point terms added and the lowest of our mechanisms for each, r²SCAN+rVV10 was off by 0.33 eV on average (98% of their mean size), and too low in each. On the same structures the error was 0.26 eV (77%) in HSE06-D3(BJ), 0.21 eV (62%) in rev-vdW-DF2, 0.19 eV (57%) in RPBE. An apparent activation energy of sticking is only a rough measure of the saddle's energy from the gas.", "In 94 random steps of this kind, a second search with two to four times the tries found a path more than 0.1 eV lower, or one with no barrier, in 6, where barriers averaged 1.0 eV. Six slower ones hadn't ended, and neither search can find a mechanism that wasn't among its routes.", "On our structures, mostly of non-metals, VASP's single points repeated 133 of r²SCAN+rVV10's barriers to 0.008 eV on average (1% of their mean size), and 159 reaction energies to 0.012 eV (1%). A finer k-mesh moved such values by under 0.01 eV on average (under 1%), and by 0.17 eV at most.", "Energies are electronic ones, extrapolated to no smearing, with no zero-point, thermal or entropy terms and no spin–orbit coupling. They hold for this slab and coverage, and the slab's size wasn't varied for this case."], "doubts": ["Some of these results are doubtful; see the notes after them."], "reacting_bonds": {"site_and_mechanism": "SiHCl₂ goes to a surface Ge atom and Cl to the other", "bonds_to_form": ["Si159–Ge11", "Cl160–Ge12"], "bonds_to_break": ["Si159–Cl160"]}, "outcome": "One saddle was found on the path.", "values": [{"quantity": "barrier", "definition": "The energy of the saddle less that of the path's start.", "eV": {"r²SCAN+rVV10": 0.42, "HSE06-D3(BJ)": 0.43, "rev-vdW-DF2": 0.51, "RPBE": 0.59}, "agreement": "The slab's 3 methods with dispersion span 0.09 eV, or 21% of r²SCAN+rVV10's value.", "zero_point_term_to_add_eV": {"r²SCAN+rVV10": -0.01}}, {"quantity": "saddle's energy from the gas", "definition": "The energy of the saddle less that of the reactants apart. It's negative where the saddle lies below the gas's level.", "eV": {"r²SCAN+rVV10": 0.03, "HSE06-D3(BJ)": -0.11, "rev-vdW-DF2": 0.16, "RPBE": 0.77}, "agreement": "The slab's 3 methods with dispersion disagree on the sign, and span 0.27 eV.", "zero_point_term_to_add_eV": {"r²SCAN+rVV10": -0.01}}, {"quantity": "reverse barrier", "definition": "The energy of the saddle less that of the path's end.", "eV": {"r²SCAN+rVV10": 1.55, "HSE06-D3(BJ)": 1.64, "rev-vdW-DF2": 1.35, "RPBE": 1.36}, "agreement": "The slab's 3 methods with dispersion span 0.29 eV, or 19% of r²SCAN+rVV10's value.", "zero_point_term_to_add_eV": {"r²SCAN+rVV10": -0.02}}, {"quantity": "largest rise", "definition": "Each method's own largest rise from one state to a later one, between the reactants and the products, among the states that it calculated. In r²SCAN+rVV10 it's from the path's start to the saddle.", "eV": {"r²SCAN+rVV10": 0.42, "HSE06-D3(BJ)": 0.43, "rev-vdW-DF2": 0.51, "RPBE": 0.77}, "agreement": "The slab's 3 methods with dispersion span 0.09 eV, or 21% of r²SCAN+rVV10's value.", "zero_point_term_to_add_eV": {"r²SCAN+rVV10": -0.01}}, {"quantity": "adsorption energy", "definition": "The energy of the path's start less that of the reactants apart. It's negative where the gas binds, before it reacts. Only places near the reacting sites were searched.", "eV": {"r²SCAN+rVV10": -0.39, "HSE06-D3(BJ)": -0.54, "rev-vdW-DF2": -0.35, "RPBE": 0.17}, "agreement": "The slab's 3 methods with dispersion agree on the sign, and span 0.19 eV, or 49% of r²SCAN+rVV10's value. RPBE, without dispersion, has the opposite sign to r²SCAN+rVV10.", "zero_point_term_to_add_eV": {"r²SCAN+rVV10": 0.01}}, {"quantity": "reaction energy", "definition": "The energy of the path's end less that of the reactants apart. It's negative where the step releases energy. The product is the minimum in which this path ends, and may not be the lowest.", "eV": {"r²SCAN+rVV10": -1.52, "HSE06-D3(BJ)": -1.75, "rev-vdW-DF2": -1.19, "RPBE": -0.6}, "agreement": "The slab's 3 methods with dispersion agree on the sign, and span 0.56 eV, or 37% of r²SCAN+rVV10's value. RPBE, without dispersion, has the same sign as r²SCAN+rVV10.", "zero_point_term_to_add_eV": {"r²SCAN+rVV10": 0.01}}, {"quantity": "reaction energy to the lowest product found", "definition": "The same equation's energy, to the lowest product of a separate search over sites and conformers, which a learned potential proposed and DFT relaxed. No path to that product was calculated. This case's series take this value. Its route or site, before it relaxed: SiHCl₂ goes to a surface Ge atom and Cl to the other. In it Ge11 is bonded to Si159, Ge27, Ge12 and Sn23; Ge12 is bonded to Cl160, Ge24, Ge28 and Ge11; Si159 is bonded to H163, Cl162, Cl161 and Ge11; Cl160 is bonded to Ge12.", "eV": {"r²SCAN+rVV10": -1.6, "HSE06-D3(BJ)": -1.84, "rev-vdW-DF2": -1.26, "RPBE": -0.61}, "agreement": "The slab's 3 methods with dispersion agree on the sign, and span 0.58 eV, or 36% of r²SCAN+rVV10's value. RPBE, without dispersion, has the same sign as r²SCAN+rVV10."}], "rate_constants": {"about": "log₁₀ of rates in s⁻¹ over one saddle at one site, by harmonic transition-state theory. Each takes its method's energies, and r²SCAN+rVV10's quantum vibrations of the atoms that the zero-point terms cover, with those under 50 cm⁻¹ raised to that. The spread is that of the methods with dispersion. It isn't the whole error, since tunnelling, other paths, anharmonic motion and the other atoms' entropy are left out. None is given where a barrier is too low for the theory, or from a molecule that the method binds by under 3kT. They haven't been checked against measurements, and aren't rates of growth or etching.", "tables": [{"of": "From the gas over the saddle. It's for a free site and an ideal gas at 1 Torr, and holds while adsorbed molecules mostly desorb again. None is given where they would mostly fill the site.", "rates": [{"celsius": 300, "log10_per_second": {"r²SCAN+rVV10": -0.1, "HSE06-D3(BJ)": 1.2, "rev-vdW-DF2": -1.2, "RPBE": -6.5}, "spread_in_decades": 2.4}, {"celsius": 400, "log10_per_second": {"r²SCAN+rVV10": 0.1, "HSE06-D3(BJ)": 1.2, "rev-vdW-DF2": -0.9, "RPBE": -5.4}, "spread_in_decades": 2.1}, {"celsius": 500, "log10_per_second": {"r²SCAN+rVV10": 0.2, "HSE06-D3(BJ)": 1.2, "rev-vdW-DF2": -0.6, "RPBE": -4.6}, "spread_in_decades": 1.8}]}, {"of": "From the path's start over the saddle. The molecule can desorb instead, so this doesn't rank gases by how readily they react.", "rates": [{"celsius": 300, "log10_per_second": {"r²SCAN+rVV10": 7.9, "HSE06-D3(BJ)": 7.9, "rev-vdW-DF2": 7.2, "RPBE": null}, "spread_in_decades": 0.7}, {"celsius": 400, "log10_per_second": {"r²SCAN+rVV10": 8.5, "HSE06-D3(BJ)": 8.5, "rev-vdW-DF2": 7.8, "RPBE": null}, "spread_in_decades": 0.7}, {"celsius": 500, "log10_per_second": {"r²SCAN+rVV10": 8.9, "HSE06-D3(BJ)": 8.9, "rev-vdW-DF2": 8.3, "RPBE": null}, "spread_in_decades": 0.6}]}, {"of": "Backwards from the path's end over the saddle.", "rates": [{"celsius": 300, "log10_per_second": {"r²SCAN+rVV10": -1.4, "HSE06-D3(BJ)": -2.1, "rev-vdW-DF2": 0.4, "RPBE": 0.3}, "spread_in_decades": 2.5}, {"celsius": 400, "log10_per_second": {"r²SCAN+rVV10": 0.7, "HSE06-D3(BJ)": 0.0, "rev-vdW-DF2": 2.2, "RPBE": 2.1}, "spread_in_decades": 2.2}, {"celsius": 500, "log10_per_second": {"r²SCAN+rVV10": 2.2, "HSE06-D3(BJ)": 1.6, "rev-vdW-DF2": 3.5, "RPBE": 3.4}, "spread_in_decades": 1.9}]}]}, "states": {"about": "All of these are r²SCAN+rVV10's, unless a key names another method. An atom's number is its place in the cell, and a bonded neighbour is any atom within about 1.3 times the sum of the covalent radii, which at a saddle can be a mere contact. Energies count from the surface before the step, with any arriving gas far away. An imaginary wavenumber is from DFT's curvature along a direction that the optimiser's model gave, so its size is a lower limit. Stiff vibrations are the harmonic ones above 1300 cm⁻¹, of the atoms around the reacting bonds alone. Bader's charges are left out where their basins were doubtful, and on a slab with covalent bonds between like atoms, where their signs can mislead. Löwdin's are on another scale, and are too positive by the electrons that their orbitals miss, as their mean shows. A slab's gap and edges are those of the whole thin slab at its k-points, surface states and underside included, so they aren't the material's own. Those points omit Γ, so they can overstate even the slab's gap, and serve only to compare states. Where a molecule has no bound empty level, its LUMO is a state of its box. The dipole is the whole cell's, and is positive where its positive end is on top.", "in_order": [{"state": "the surface before the step", "is": "a minimum", "bonded_neighbours_Å": {"Ge11": "Ge27 2.49, Ge12 2.50, Sn23 2.68", "Ge12": "Ge24 2.43, Ge28 2.47, Ge11 2.50"}, "loewdin_charges_e": {"Ge11": -0.13, "Ge12": 0.21, "mean of all atoms": 0.03}, "gap_eV": {"r²SCAN+rVV10": 0.98, "HSE06-D3(BJ)": 1.35}, "band_edges_from_the_vacuum_eV": {"r²SCAN+rVV10": {"highest_filled": -4.95, "lowest_empty": -3.97}, "HSE06-D3(BJ)": {"highest_filled": -5.1, "lowest_empty": -3.75}}, "dipole_e_Å": 0.23}, {"state": "the arriving gas", "is": "a molecule of SiHCl₃", "lengths_Å": {"Si159–Cl160": 2.03}, "stiff_vibrations_per_cm": [2303], "bonded_neighbours_Å": {"Si159": "H163 1.47, Cl162 2.03, Cl160 2.03, Cl161 2.03", "Cl160": "Si159 2.03"}, "loewdin_charges_e": {"Si159": 1.09, "Cl160": -0.22, "mean of all atoms": 0.07}, "homo_lumo_gap_eV": {"r²SCAN+rVV10": 7.45, "HSE06-D3(BJ)": 8.21}}, {"state": "the path's start", "is": "a minimum", "energy_eV": -0.39, "lengths_Å": {"Si159–Ge11": 4.0, "Cl160–Ge12": 3.03, "Si159–Cl160": 2.06}, "stiff_vibrations_per_cm": [2313], "bonded_neighbours_Å": {"Ge11": "Ge27 2.49, Ge12 2.52, Sn23 2.68", "Ge12": "Ge24 2.44, Ge28 2.47, Ge11 2.52", "Si159": "H163 1.46, Cl162 2.03, Cl161 2.03, Cl160 2.06", "Cl160": "Si159 2.06"}, "loewdin_charges_e": {"Ge11": -0.17, "Ge12": 0.21, "Si159": 1.07, "Cl160": -0.17, "mean of all atoms": 0.03}, "gap_eV": {"r²SCAN+rVV10": 1.19, "HSE06-D3(BJ)": 1.56}, "dipole_e_Å": 0.41}, {"state": "the saddle", "is": "a saddle", "energy_eV": 0.03, "lengths_Å": {"Si159–Ge11": 2.79, "Cl160–Ge12": 2.52, "Si159–Cl160": 2.19}, "angles_deg": {"Cl160–Si159–Ge11": 84, "Si159–Cl160–Ge12": 103}, "imaginary_wavenumber_per_cm": 58, "stiff_vibrations_per_cm": [2241], "bonded_neighbours_Å": {"Ge11": "Ge27 2.45, Ge12 2.48, Sn23 2.63, Si159 2.79", "Ge12": "Ge24 2.44, Ge28 2.47, Ge11 2.48, Cl160 2.52", "Si159": "H163 1.47, Cl161 2.06, Cl162 2.10, Cl160 2.19, Ge11 2.79", "Cl160": "Si159 2.19, Ge12 2.52"}, "loewdin_charges_e": {"Ge11": -0.17, "Ge12": 0.23, "Si159": 0.94, "Cl160": -0.11, "mean of all atoms": 0.03}, "gap_eV": {"r²SCAN+rVV10": 1.59, "HSE06-D3(BJ)": 1.98}, "dipole_e_Å": -0.13}, {"state": "the path's end", "is": "a minimum", "energy_eV": -1.52, "lengths_Å": {"Si159–Ge11": 2.36, "Cl160–Ge12": 2.19, "Si159–Cl160": 4.25}, "stiff_vibrations_per_cm": [2212], "bonded_neighbours_Å": {"Ge11": "Si159 2.36, Ge27 2.42, Ge12 2.50, Sn23 2.61", "Ge12": "Cl160 2.19, Ge24 2.45, Ge28 2.47, Ge11 2.50", "Si159": "H163 1.48, Cl162 2.05, Cl161 2.05, Ge11 2.36", "Cl160": "Ge12 2.19"}, "loewdin_charges_e": {"Ge11": -0.13, "Ge12": 0.33, "Si159": 0.83, "Cl160": -0.27, "mean of all atoms": 0.03}, "gap_eV": {"r²SCAN+rVV10": 1.61, "HSE06-D3(BJ)": 1.99}, "dipole_e_Å": -0.1}]}, "structures": {"about": "Positions in Å of the reacting groups and the atoms that hold them, with the vacuum along +z. The slab is periodic in its plane, so two bonded atoms may be printed a cell apart. The minima and saddles are r²SCAN+rVV10's.", "the path's start": "Ge11 8.64 8.27 16.33; Ge12 11.00 8.06 15.47; Sn23 8.05 6.22 14.71; Ge24 11.88 5.94 14.65; Ge27 8.29 9.94 14.52; Ge28 11.96 10.08 14.42; Si159 11.23 8.01 19.37; Cl160 12.68 8.41 17.97; Cl161 10.51 6.15 19.04; Cl162 12.09 8.10 21.20; H163 10.17 9.01 19.25", "the saddle": "Ge11 8.74 8.23 16.13; Ge12 11.13 8.06 15.48; Sn23 8.03 6.16 14.68; Ge24 11.89 5.91 14.64; Ge27 8.27 9.99 14.50; Ge28 11.98 10.12 14.42; Si159 9.54 8.53 18.79; Cl160 11.56 8.39 17.94; Cl161 8.60 6.73 19.11; Cl162 10.32 8.84 20.71; H163 8.83 9.80 18.66", "the path's end": "Ge11 8.86 8.20 15.90; Ge12 11.35 8.08 15.72; Sn23 8.03 6.07 14.64; Ge24 11.85 5.95 14.62; Ge27 8.28 10.06 14.46; Ge28 11.97 10.10 14.45; Si159 8.03 8.49 18.09; Cl160 12.25 8.16 17.72; Cl161 8.10 6.71 19.10; Cl162 9.12 9.89 19.13; H163 6.62 8.94 18.08"}, "notes_on_the_results": {"doubts": ["One of the potential's lowest adsorbed complexes reacted as DFT relaxed it, by this step or another, so there may be a way with no barrier, or a deeper well before the saddle."]}, "run_times": ["relaxations with the learned potential PET-MAD and D3(BJ) (158 atoms): 54 s on 8 vCPUs (AMD EPYC).", "r²SCAN+rVV10 relaxation in our DFT code, with the learned potential PET-MAD choosing the steps, 9 runs (158 to 163 atoms): 126 to 851 s each on 16 vCPUs (AMD EPYC, Intel Xeon).", "r²SCAN+rVV10 single point in our DFT code, with a search for lower electronic states, 12 runs (158 to 163 atoms): 256 to 840 s each on 16 vCPUs (AMD EPYC, Intel Xeon, Intel Xeon 6975P-C).", "search for the step's paths with the learned potential PET-MAD and D3(BJ) (163 atoms): 3,181 s on 16 vCPUs (AMD EPYC).", "r²SCAN+rVV10 relaxation of a molecule in our DFT code, with the learned potential PET-MAD choosing the steps (5 atoms): 15 s on 8 vCPUs (AMD EPYC).", "r²SCAN+rVV10 single point of a molecule in our DFT code, with a search for lower electronic states (5 atoms): 18 s on 8 vCPUs (AMD EPYC).", "r²SCAN+rVV10 search for saddles and their ends in our DFT code, with the learned potential PET-MAD choosing the steps (163 atoms): 8,324 s on 16 vCPUs (Intel Xeon).", "search for the lowest product with the learned potential PET-MAD and D3(BJ) (163 atoms): 339 s on 16 vCPUs (Intel Xeon).", "rev-vdW-DF2 single point in our DFT code, with a search for lower electronic states, 2 runs (158 to 163 atoms): 239 to 575 s each on 16 vCPUs (AMD EPYC, Intel Xeon).", "RPBE single point in our DFT code, with a search for lower electronic states, 2 runs (158 to 163 atoms): 244 to 337 s each on 16 vCPUs (AMD EPYC).", "HSE06-D3(BJ) single point in our DFT code, with a search for lower electronic states, 2 runs (158 to 163 atoms): 45 to 50 s each on one H100.", "ωB97M-V single point in our DFT code, with a search for lower electronic states (163 atoms): 140 s on one H100.", "rev-vdW-DF2 single point of a molecule in our DFT code, with a search for lower electronic states (5 atoms): 12 s on 8 vCPUs (AMD EPYC).", "RPBE single point of a molecule in our DFT code, with a search for lower electronic states (5 atoms): 7 s on 8 vCPUs (AMD EPYC).", "HSE06-D3(BJ) single point of a molecule in our DFT code, with a search for lower electronic states (5 atoms): 16 s on 8 vCPUs (AMD EPYC).", "a run of our DFT code that needed more memory (158 atoms): 642 s on 16 vCPUs (AMD EPYC).", "rev-vdW-DF2 single points on 3 structures in our DFT code, with a search for lower electronic states (163 atoms): 862 s on 16 vCPUs (Intel Xeon).", "RPBE single points on 3 structures in our DFT code, with a search for lower electronic states (163 atoms): 1,251 s on 16 vCPUs (Intel Xeon).", "HSE06-D3(BJ) single points on 3 structures in our DFT code, with a search for lower electronic states (163 atoms): 126 s on one H100.", "r²SCAN+rVV10 force constants by finite differences in our DFT code, 4 runs (158 to 163 atoms): 1,915 to 4,368 s each on 16 vCPUs (AMD EPYC, Intel Xeon).", "r²SCAN+rVV10 force constants by finite differences in our DFT code (5 atoms): 65 s on 8 vCPUs (AMD EPYC)."]}